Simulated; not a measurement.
{"formula": "Mn3O4", "space_group": "I4_1/amd", "property": "surface energy and band edges", "of": {"face": "(1 1 0)", "terminations": ["half a plane of Mn, with 2 O at 0.92 Å beneath it as cut", "half a plane of Mn, with 2 O at 0.90 Å beneath it as cut"]}, "method": {"name": "r²SCAN+U (U = 1.7 eV on Mn) on a slab", "program": "dft"}, "notes": ["The cut leaves half of one plane on each side, and a face that ends in a whole plane can have very different values.", "The cut breaks 15.4 Mn–O (1.93 to 2.04 Å) bonds per nm², for the two new faces together.", "The slab's two sides differ, so its energy and stress are their means, and any pair of numbers is in the order of the terminations.", "The slab is bare and stoichiometric. A learned potential (PET-OMat) chose its cut and starting positions, from which r²SCAN+U relaxed it, with its middle held.", "The remaining notes are on the crystal's structure and ground state.", "In our tests on oxides, the gap in r²SCAN with a U missed measured ones by 0.5 eV on average, and was about as often too wide as too narrow.", "r²SCAN+U can choose the wrong magnetic order, or give one to a crystal that really has none."], "caution": "Some of these results are doubtful; see the notes after them.", "values": {"mean_surface_energy_J_per_m2": null, "ionisation_energy_eV": null, "electron_affinity_eV": null}, "structure": {"origin_choice": 2, "cell": {"a": 5.78, "c": 9.478}, "sites": [["Mn", "4a", 0, 0.75, 0.125], ["Mn", "8d", 0, 0, 0.5], ["O", "16h", 0, 0.0277, 0.258]], "relaxed_in": "r²SCAN+U (U = 1.7 eV on Mn)", "starting_structure": "a measured one from the Crystallography Open Database", "slab": {"atoms": 140, "thickness_A": 20.3, "surface_cell": {"a": 6.27, "b": 12.54, "gamma": 81.8}}}, "ground_state": {"method": "r²SCAN+U", "program": "dft", "energy_above_hull_meV_per_atom": 0, "magnetic_order": "antiferromagnetic"}, "notes_on_the_results": {"notes": ["The slab, or the cell that it's set against, may not have kept the crystal's state of spins and orbitals, since the slab has under a quarter of that cell's gap. So its figures are unreliable, and none is given as a value.", "In the slab's middle, the orbitals that have a U started from the crystal's own filling. Near its faces they went on from a thinner slab's, which had started from that too. The free atoms were slightly shaken. Some or all of the outer Mn ions ended in another filling than the crystal's. The outer ions' other fillings weren't searched, and one may lie lower.", "The remaining notes are on the crystal's structure and ground state.", "In its magnetic order, a distortion strains the crystal by up to 0.5% and shifts atoms by up to 0.02 Å, which is averaged out in the structure that is given."], "on_the_method": {"known_error": "None applies, since it gives no value."}}, "run_times": {"this_property": ["The learned potential PET-OMat, first guess at the structure, which DFT may not use (14 atoms): 10 s on 4 vCPUs (AMD EPYC).", "The learned potential PET-OMat, screening and relaxations of candidate slabs, 3 runs (at most 96 atoms): from 46 s (1 face) to 4.5 min (12 faces) on 16 vCPUs (Intel Xeon), summing to 7.7 min.", "r²SCAN+U single point, 23 runs (spin-polarised): from 22 s (28 atoms, 54 k-points) to 13 min (84 atoms, 60 k-points, cell with vacuum) on 16 vCPUs (AMD EPYC), summing to 85 min.", "r²SCAN+U single point, 3 runs (14 atoms, spin-polarised): from 25 s (72 k-points) to 33 s (96 k-points) on 4 vCPUs (AMD EPYC), summing to 89 s.", "r²SCAN+U single point, 5 runs (spin-polarised, cell with vacuum): from 6.9 min (70 atoms, 81 k-points) to 24 min (140 atoms, 45 k-points) on 32 vCPUs (AMD EPYC), summing to 61 min.", "r²SCAN+U relaxation in a fixed cell, 13 runs (spin-polarised): from 20 s (14 atoms, 72 k-points, 5 steps) to 14 min (28 atoms, 720 k-points, 5 steps) on 16 vCPUs (AMD EPYC), summing to 54 min.", "r²SCAN+U relaxation in a fixed cell, 2 runs (spin-polarised, cell with vacuum, 6 steps): 7.2 min (84 atoms, 28 k-points) and 12 min (140 atoms, 18 k-points) on 32 vCPUs (AMD EPYC).", "r²SCAN+U single point with band energies, 2 runs (spin-polarised, cell with vacuum): 12 min (84 atoms, 60 k-points, bands at 22 k-points) and 12 min (140 atoms, 9 k-points, bands at 20 k-points) on 16 vCPUs (AMD EPYC).", "r²SCAN+U single point with band energies (14 atoms, 4×4×4 k-mesh, bands at 1 k-point, spin-polarised): 19 s on 4 vCPUs (AMD EPYC).", "r²SCAN+U single point with band energies (140 atoms, 45 k-points, bands at 17 k-points, spin-polarised, cell with vacuum): 19 min on 32 vCPUs (AMD EPYC).", "HSE06 single point with band energies (14 atoms, 4×4×4 k-mesh, bands at 3 k-points, spin-polarised): 72 s on 16 vCPUs (Intel Xeon).", "HSE06 single point (84 atoms, 4 k-points, spin-polarised, cell with vacuum): 2.1 h on 32 vCPUs (AMD EPYC).", "HSE06 single point, unfinished (84 atoms, 8 k-points, spin-polarised, cell with vacuum): 5.0 h on 32 vCPUs (AMD EPYC).", "HSE06 single point, unfinished (56 atoms, 8 k-points, spin-polarised, cell with vacuum): 10 h on 16 vCPUs (AMD EPYC).", "Together these used 485 vCPU-hours.", "These runs were for 7 cuts of its faces together."]}}